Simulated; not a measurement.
{"formula": "Rb3NiO2", "space_group": "P4_2/mnm", "property": "effective masses", "method": {"name": "r²SCAN+rVV10 without spin–orbit coupling or phonons, as the bare bands' conductivity masses, averaged over each edge's carriers at 300 K", "program": "The DFT code and BoltzTraP2 26.3.1", "known_error": "We have no test on magnets or on bands as narrow as its electrons' and holes', whose masses depend strongly on the functional, and whose real carriers often hop as small polarons."}, "notes": ["A carrier's mass is the harmonic mean over directions.", "The distance to the next band is the least at one k-point, among the states within 0.1 eV of the edge.", "A density-of-states mass is that of one band with both spins which would hold as many carriers.", "The moments are held in their order, which a real crystal may have lost at 300 K. Another order, even of nearly the same energy, can halve or double a heavy mass.", "The remaining notes are on the crystal's structure and ground state.", "Without a U, the gap in r²SCAN+rVV10 of a compound with moments on an open d shell can be several times too narrow.", "r²SCAN+rVV10 can choose the wrong magnetic order, or give one to a crystal that really has none."], "caution": "Some of these results are doubtful; see the notes after them.", "structure": {"cell": {"a": 6.265, "c": 7.146}, "sites": [["Rb", "2a", 0, 0, 0], ["Rb", "4d", 0, 0.5, 0.25], ["Ni", "2b", 0, 0, 0.5], ["O", "4f", 0.3023, 0.3023, 0]], "relaxed_in": "r²SCAN+rVV10", "starting_structure": "a calculated one from the Materials Project"}, "values": {"electron_mass_mₑ": 3.8, "electron_masses_by_direction_mₑ": {"in the ab plane": 3.1, "along c": 6.6}, "electron_density_of_states_mass_mₑ": 3.3, "effective_density_of_conduction_states_at_300_K_per_cm3": 1.5e+20, "conduction_bottom_at": "A", "distance_to_the_next_conduction_band_of_its_spin_eV": 0.0, "distance_to_the_conduction_bottom_of_the_other_spin_eV": 0.47, "hole_mass_mₑ": 18, "hole_masses_by_direction_mₑ": {"in the ab plane": 16, "along c": 21}, "hole_density_of_states_mass_mₑ": 8.7, "effective_density_of_valence_states_at_300_K_per_cm3": 6.4e+20, "valence_top_at": "Γ", "distance_to_the_next_valence_band_of_its_spin_eV": 0.0, "distance_to_the_valence_top_of_the_other_spin_eV": 0.49}, "ground_state": {"method": "r²SCAN+rVV10", "program": "dft", "energy_above_hull_meV_per_atom": 0, "magnetic_order": "ferromagnetic", "kind_of_order_is_decided_in_this_method": false}, "notes_on_the_results": {"notes": ["Two bands of one spin meet at the conduction bottom.", "HSE06 puts the conduction bottom at Γ, so the electrons' masses may differ from these.", "The gap of these bands, 0.72 eV, is well under HSE06's, 2.46, but HSE06 can overstate the gaps of such compounds, so either may be the nearer.", "The remaining notes are on the crystal's structure and ground state.", "The magnetic order is undecided, since the lowest states are too close to rank with confidence.", "The gap depends on the order: in r²SCAN+rVV10 and on the same k-points, another state, with opposed spins and no net moment, has a gap that is 0.15 eV wider."]}, "run_times": {"this_property": ["r²SCAN+rVV10 single point with band energies, 4 runs (12 atoms, 150 k-points, spin-polarised): from 10 s (bands at 30 k-points) to 23 s (bands at 320 k-points) on 16 vCPUs (AMD EPYC), summing to 71 s.", "BoltzTraP2, band interpolation and Boltzmann transport (12 atoms, 6 bands, 125 irreducible k-points): 3 s on 4 vCPUs (Intel Xeon).", "Together these used 19 vCPU-minutes."]}}